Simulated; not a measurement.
{"formula": "CuHg2AlSe4", "space_group": "I-4", "property": "point defect", "of": {"defect": "Hg vacancy", "site": ["Hg", "2c", 0, 0.5, 0.25]}, "method": {"name": "r²SCAN+rVV10 supercell at one k-point, searched from several starting structures in PBEsol, corrected for its size, and set against HSE06's band edges", "program": "VASP 6.6.1, with our DFT code for the band edges and the permittivity, and pydefect 0.10.1 for the correction", "known_error": "This sort of defect wasn't checked systematically, but donors' levels deeper than 0.1 eV were 0.4 eV from measured ones on average, and anion vacancies' 0.6 eV; formation energies were 0.5 eV off for Schottky and Frenkel pairs, nearly all in halides, and a like calculation of neutral oxygen vacancies was 0.8 eV off."}, "notes": ["Charges from +2 to −2 were calculated, in a supercell of 48 atoms whose images lie 10.9 Å apart. There, at one mean-value k-point, away from Γ, VASP relaxed 14 defect structures with PBEsol, and then, with r²SCAN+rVV10, the best at each charge that the defect held. A relaxation stops, often at its first step in the second functional, once it is predicted to gain under 4 meV more in the first or 8 meV in the second, and that gain is counted. One that runs out of steps may have up to 50 meV left. The size correction (after Kumagai and Oba) uses a static permittivity of 16.1 to 18.8 by axis, from our DFT code's perturbation theory with r²SCAN. That functional gives this crystal a direct gap of only 0.18 eV, so the permittivity is a rough one, from a coarse k-mesh that avoids the points of high symmetry. Of two sites it is on the one that is lowest at a charge of −2, by 0.08 eV in PBEsol. Its other charges were started only there, and on another site its levels may differ.", "At a charge of 0 or above, the vacancy's holes can bond the anions around it in many ways. So further starting structures brought those anions together, or moved one towards the empty site. The most promising new structures, if any, were also relaxed in r²SCAN+rVV10, and count where it finds them clearly lower. A still lower one isn't ruled out.", "Only the nearest neighbours are listed, so longer bonds may be left out.", "The remaining notes are on the crystal's structure and ground state.", "r²SCAN+rVV10 puts Cu's and Ag's filled d levels too high, so such a compound's gap is typically 0.6 to 1.1 eV too narrow, and can close."], "caution": "Some of these results are doubtful; see the notes after them.", "structure": {"cell": {"a": 5.887, "c": 11.466}, "sites": [["Cu", "2a", 0, 0, 0], ["Hg", "2b", 0, 0, 0.5], ["Hg", "2c", 0, 0.5, 0.25], ["Al", "2d", 0, 0.5, 0.75], ["Se", "8g", 0.21, 0.2506, 0.8758]], "relaxed_in": "r²SCAN+rVV10", "starting_structure": "a calculated one from the Alexandria database"}, "values": {"host_band_gap_eV": 0.87, "stable_charges": [0, -1, -2], "transition_levels": [{"charges": "0/-1", "above_valence_band_eV": 0.02, "below_conduction_band_eV": 0.85, "kind": "shallow acceptor"}, {"charges": "-1/-2", "above_valence_band_eV": 0.09, "below_conduction_band_eV": 0.78, "kind": "shallow acceptor"}], "formation_energy_with_fermi_level_at_valence_band_top_eV": {"+2": 2.27, "0": 1.75, "-1": 1.77, "-2": 1.86}, "formation_energy_with_fermi_level_in_mid_gap_eV": 0.99, "growth_for_these_energies": {"favours_the_defect": "most", "chemical_potentials_from_elements_at_0_K_eV": {"Hg": -0.44}, "in_equilibrium_with": ["the phases into which the crystal would decompose, in its place", "solid HgSe from the Materials Project", "solid CuAlSe₂ from the Materials Project", "solid Cu₂AlSe₃ from OQMD", "solid HgAl₂Se₄ from the Materials Project"]}, "opposite_growth": {"chemical_potentials_from_elements_at_0_K_eV": {"Hg": 0.0}, "in_equilibrium_with": ["the phases into which the crystal would decompose, in its place", "elemental Hg"], "adds_to_formation_energy_eV": 0.44}}, "ground_state": {"method": "r²SCAN+rVV10", "program": "our DFT code", "energy_above_hull_meV_per_atom": 7, "magnetic_order": "none"}, "notes_on_the_results": {"notes": ["Aligned by the mean electrostatic potential, HSE06's valence-band top lies 0.49 eV below r²SCAN+rVV10's, and its conduction-band bottom 0.23 eV above r²SCAN+rVV10's, whose gap is 0.16 eV with the supercell's settings. These values leave out spin–orbit coupling, which narrows the ground state's gap by 0.05 eV. Unless it is said below, a deep level stays put while those edges move, so its depth changes by that edge's shift.", "The level (0/−1) is shallow: no deeper state of its hole was found by a search that began in PBEsol, and a hydrogen-like model with a calculated band mass of 0.49 free-electron masses binds it by roughly 0.023 eV. The level (−1/−2) is shallow: no deeper state of its hole was found by a search that began in PBEsol, and a hydrogen-like model with a calculated band mass of 0.49 free-electron masses binds it by roughly 0.092 eV. No positive state was found to be stable in the gap (though the crossing (+2/−2) lies only 0.10 eV inside the valence band).", "At a charge of −2, its 4 nearest Se (at first 2.68 Å away) move about 0.25 Å inwards.", "At a charge of +2 it or the atoms near it can rearrange, but the best such structure that was found misses being stable by 0.52 eV where it comes nearest: one Se atom nearby moves 3.3 Å, into the empty site, and then has 3 Se at 2.44 to 2.68 Å.", "These energies put the crystal 7 meV per atom above its competing phases of other formulas, which is within the functional's error, so it is taken as level with them, which narrows the chemical potentials' range or fixes them.", "These numbers aren't settled, and are only for information. With the Fermi level at the valence-band top, the formation energy came out at 2.82 eV at a charge of +1."]}, "run_times": {"this_property": ["Our DFT code, r²SCAN single point, 2 runs (8 atoms): 8 s (4×4×4 k-mesh) and 17 s (200 k-points) on 4 vCPUs (AMD EPYC).", "Our DFT code, r²SCAN single point with band energies, 4 runs (8 atoms): from 13 s (128 k-points, bands at 3 k-points) to 29 s (128 k-points, bands at 97 k-points) on 4 vCPUs (AMD EPYC), summing to 69 s.", "Our DFT code, HSE06 single point with band energies, 2 runs (8 atoms, 75 k-points): 59 s (bands at 1 k-point) and 81 s (bands at 3 k-points) on 16 vCPUs (AMD EPYC).", "Our DFT code, HSE06 single point (8 atoms, 75 k-points): 58 s on 16 vCPUs (AMD EPYC).", "Our DFT code, r²SCAN DFPT permittivity and Born charges with their ground state (8 atoms, 4×4×4 k-mesh): 3.1 min on 16 vCPUs (AMD EPYC).", "Our DFT code, r²SCAN DFPT Γ-point phonons with their ground state (8 atoms, 4×4×4 k-mesh): 12 min on 16 vCPUs (AMD EPYC).", "pydefect, finite-size charge corrections, 10 runs: 2 to 3 s each on 4 vCPUs, summing to 22 s.", "Its runs, timed or not, include those on the perfect crystal, and any on an element, but not those behind its hull of competing phases."]}}